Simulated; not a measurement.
{"formula": "KEu(CO3)2", "space_group": "C2/c", "property": "magnetic ground state among collinear orders", "method": {"name": "r²SCAN", "program": "dft", "known_error": "On compounds whose moments are Eu's in our tests, it told rightly whether a magnet has a net moment or is an antiferromagnet in 40 of 65, gave a net moment to 25 of the 51 antiferromagnets, and gave moments to all 6 that have no magnetic order. Its competing phases and elements may have used any of our builds. Put on one zero, their energies agreed within 0.13 meV per atom in nine of ten, but about one magnetic run in fifty ended in another state."}, "notes": ["The moments are spins alone, and a site's is that within a sphere whose radius is about 0.4 of its atom's shortest bond.", "A label such as O1 counts that element's sites, in the structure's order.", "r²SCAN puts Eu's filled 4f levels too high, which narrows the gap of a compound of divalent Eu or closes it, and its volume can be 5% too small. It also binds trivalent Eu too weakly, by about 0.6 eV for each Eu atom beyond its usual error, in our test against measurement.", "Beside the open 4f shell of trivalent Ce, Eu or Yb, the gap in r²SCAN usually opens at the 4f levels, and was 4 to 8 times too narrow in our tests on five oxides."], "caution": "Some of these results are doubtful; see the notes after them.", "structure": {"cell": {"a": 8.579, "b": 9.697, "c": 6.961, "beta": 111.19}, "sites": [["K", "4e", 0, 0.1301, 0.25], ["Eu", "4e", 0, 0.5981, 0.25], ["C", "8f", 0.2372, 0.3825, 0.2656], ["O", "8f", 0.0915, 0.3867, 0.1156], ["O", "8f", 0.1707, 0.223, 0.7079], ["O", "8f", 0.2234, 0.0131, 0.6141]], "relaxed_in": "r²SCAN", "starting_structure": "a calculated one from the Alexandria database"}, "values": {"magnetic_order": "ferromagnetic", "kind_of_order_is_decided_in_this_method": true, "net_moment_μB_per_formula_unit": 6.0, "magnetisation_T": 0.52, "site_moments_μB": {"Eu": 6.02, "O1": -0.03}, "list_of_orders": [{"order": "parallel spins", "energy_meV_per_magnetic_atom": 0}, {"order": "spins opposed in half of the Eu–Eu pairs at 3.97 Å and half at 5.33 Å", "energy_meV_per_magnetic_atom": 1.2}, {"order": "spins opposed in none of the Eu–Eu pairs at 3.97 Å and half at 5.33 Å", "energy_meV_per_magnetic_atom": 1.9}, {"order": "spins opposed in half of the Eu–Eu pairs at 3.97 Å and none at 5.33 Å", "energy_meV_per_magnetic_atom": 2.3}, {"order": "spins opposed in all of the Eu–Eu pairs at 3.97 Å and all at 5.33 Å", "energy_meV_per_magnetic_atom": 2.3}]}, "ground_state": {"method": "r²SCAN", "program": "dft", "energy_above_hull_meV_per_atom": 0}, "notes_on_the_results": {"notes": ["By their coarse meshes of k-points, the list's energies can be several meV off.", "Its Eu has a moment of about 6 μB, which marks it as trivalent, or nearly so. The real trivalent ion has no moment in its ground state, since its orbital moment, which is left out here, cancels its spin. r²SCAN also puts its one empty majority-spin 4f level at or just above the Fermi level, which closes any real gap or makes it far too narrow.", "This is the lowest state found from 11 collinear starts. The list's distances and energies, per Eu, are from rougher runs with fewer k-points, on the structure relaxed from parallel spins. With the full k-points, and relaxed only where that promised a gain, the best other state lies 1.2 meV per Eu higher. The list leaves out further states, from +3.1 up."]}}